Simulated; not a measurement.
{"formula": "C13H12N2O4", "space_group": "P2_1", "property": "band gap", "method": {"name": "HSE06, without phonons or spin–orbit coupling, but for the values that name the coupling", "program": "dft", "known_error": ""}, "notes": ["HSE06's band edges were sought on its k-mesh, at points where the ground state's bands lie at or near their edges, and where its own levels pointed to a narrower gap. So a place that symmetry doesn't fix is usually taken from those bands, and is only rough.", "Coordinates of k are in the reciprocal axes of the conventional cell."], "caution": "The crystal's structure or ground state is in some doubt; see the notes after the results.", "structure": {"cell": {"a": 3.732, "b": 7.327, "c": 20.554, "beta": 92.45}, "sites": [["C", "2a", 0.0102, 0, 0.4025], ["C", "2a", 0.0633, 0.8641, 0.1681], ["C", "2a", 0.0872, 0.5926, 0.6544], ["C", "2a", 0.0714, 0.1072, 0.0906], ["C", "2a", 0.1125, 0.8625, 0.2849], ["C", "2a", 0.1195, 0.5002, 0.9551], ["C", "2a", 0.13, 0.2543, 0.8768], ["C", "2a", 0.166, 0.8299, 0.3935], ["C", "2a", 0.1645, 0.0398, 0.1521], ["C", "2a", 0.2204, 0.3258, 0.9385], ["C", "2a", 0.2367, 0.0681, 0.8609], ["C", "2a", 0.2834, 0.8624, 0.708], ["C", "2a", 0.4244, 0.558, 0.4364], ["H", "2a", 0.0275, 0.5583, 0.55], ["H", "2a", 0.0219, 0.8946, 0.7266], ["H", "2a", 0.1877, 0.5521, 1.0034], ["H", "2a", 0.1561, 0.2438, 0.0785], ["H", "2a", 0.1107, 0.0105, 0.816], ["H", "2a", 0.2365, 0.4668, 0.4105], ["H", "2a", 0.3226, 0.1209, 0.1865], ["H", "2a", 0.3717, 0.2401, 0.9727], ["H", "2a", 0.3361, 0.0723, 0.5914], ["H", "2a", 0.42, 0.987, 0.6944], ["H", "2a", 0.4923, 0.5048, 0.4846], ["H", "2a", 0.4412, 0.7867, 0.7447], ["O", "2a", 0.1692, 0.7824, 0.2269], ["O", "2a", 0.2364, 0.7573, 0.6491], ["O", "2a", 0.2638, 0.7336, 0.4467], ["O", "2a", 0.4497, -0.0221, 0.894], ["N", "2a", 0.0397, 0.5251, 0.7138], ["N", "2a", 0.2213, 0.759, 0.335]], "relaxed_in": "r²SCAN+rVV10", "starting_structure": "a measured one from the Crystallography Open Database"}, "values": {"band_gap_eV": 3.84, "gap_type": "indirect, but nearly direct", "valence_top_at": "Γ", "conduction_bottom_at": "near k = (0, 0.4, 0)", "least_direct_gap_eV": 3.86, "least_direct_gap_at": "near k = (0, 0.33, 0)", "band_gap_with_spin_orbit_eV": 3.84}, "ground_state": {"method": "r²SCAN+rVV10", "program": "dft", "energy_above_hull_meV_per_atom": 267, "band_gap_eV": 3.01, "magnetic_order": "none"}, "notes_on_the_results": {"notes": ["Spin–orbit coupling doesn't change the gap in r²SCAN on this structure, and so is taken not to change HSE06's.", "The remaining notes are on the crystal's structure and ground state.", "Its volume ends 8% smaller and its cell's a ends 7% shorter than in the measured structure from which it began. The calculation leaves out thermal and zero-point expansion."]}, "run_times": {"this_property": ["HSE06 single point with band energies (62 atoms, 15 k-points, bands at 8 k-points): 76 s on 16 vCPUs (Intel Xeon).", "r²SCAN single point, 2 runs (62 atoms): 10 s (18 k-points) and 42 s (72 k-points) on 16 vCPUs (Intel Xeon).", "r²SCAN single point with band energies, 2 runs (62 atoms, 18 k-points): 21 s (bands at 64 k-points) and 23 s (bands at 12 k-points) on 16 vCPUs.", "r²SCAN+SOC single point with band energies (62 atoms, 18 k-points, with a search for the band edges over many further k-points): 4.1 min on 16 vCPUs (Intel Xeon).", "Together these used 1.9 vCPU-hours.", "Of these, the runs added for a study of the band edges with spin–orbit coupling (methods run: r²SCAN, r²SCAN+SOC) used 91 vCPU-minutes.", "A calculation may also rest on runs that weren't added for it."]}}